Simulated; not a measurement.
{"formula": "Ra4GdMn3O12", "space_group": "R-3m", "property": "band gap", "method": {"name": "HSE06, without phonons or spin–orbit coupling", "program": "dft", "known_error": "In our tests on 44 magnetic insulators of 3d metals, HSE06 missed the measured gap, mostly an edge of absorption, by 0.7 eV on average, and was usually too wide."}, "notes": ["The least direct gap is taken within one spin.", "HSE06's band edges were sought on its k-mesh, at points where the ground state's bands lie at or near their edges, and where its own levels pointed to a narrower gap. So a place that symmetry doesn't fix is usually taken from those bands, and is only rough.", "HSE06 can hold up moments and open a false gap in a compound that is really a metal, as many with one d electron or a mixed valence are.", "HSE06 with spin–orbit coupling isn't set up here for magnets.", "Spin–orbit coupling, which is left out, may change this gap.", "Coordinates of k are in the reciprocal axes of the conventional cell.", "The remaining notes are on the crystal's structure and ground state.", "Nearly all the compounds of Ra from which the hull is built are copies of like elements' compounds, so a missing competing phase is likelier than usual.", "r²SCAN+U can choose the wrong magnetic order, or give one to a crystal that really has none."], "caution": "Some of these results are doubtful; see the notes after them.", "values": {"band_gap_eV": 0.16, "gap_type": "indirect", "valence_top_at": "zone-boundary point k = (0, 0, 1.5)", "conduction_bottom_at": "near k = (0.2, 0.4, 1)", "least_direct_gap_eV": 0.29, "least_direct_gap_at": "zone-boundary point k = (0.5, 0, 0.5)", "band_gap_with_spin_orbit_eV": null, "sizes_of_the_largest_moments_within_atomic_spheres_μB": {"Gd": 6.84, "Mn": 2.56, "O": 0.13}}, "structure": {"cell": {"a": 5.924, "c": 28.815}, "sites": [["Ra", "6c", 0, 0, 0.1305], ["Ra", "6c", 0, 0, 0.2839], ["Gd", "3a", 0, 0, 0], ["Mn", "3b", 0, 0, 0.5], ["Mn", "6c", 0, 0, 0.4111], ["O", "18h", 0.1424, 0.8576, 0.4579], ["O", "18h", 0.1539, 0.8461, 0.6218]], "relaxed_in": "r²SCAN+U (U = 1.7 eV on Mn)", "starting_structure": "a guess, made by putting other elements into another crystal's structure, with its cell estimated from like compounds, by learned potentials and a fit to DFT's volumes"}, "ground_state": {"method": "r²SCAN+U", "program": "dft", "energy_above_hull_meV_per_atom": 6, "band_gap_eV": 0.0, "band_gap_with_spin_orbit_eV": 0.0, "magnetic_order": "ferromagnetic", "kind_of_order_is_decided_in_this_method": false}, "notes_on_the_results": {"notes": ["Both edges belong to the minority spin.", "HSE06's run for the gap ends with other moments than the ground state's: the net moment per formula unit goes from 15.01 to 17.00 μB.", "The remaining notes are on the crystal's structure and ground state.", "The magnetic order is undecided, since the lowest states are too close to rank with confidence.", "The ground state's Fermi level lies about 0.2 eV below a gap of about 2.5 eV, with 1 hole between them for every 20 atoms. A functional without exact exchange, or a high symmetry, can spread out a carrier that the real crystal traps.", "The crystal comes out as a metal with its U, which suits insulators: a U favours moments, and an order of charges or orbitals that would open a gap can be missed."]}, "run_times": {"this_property": ["HSE06 single point with band energies, 3 runs (20 atoms, 25 k-points, spin-polarised): from 74 s (bands at 6 k-points) to 95 s (bands at 7 k-points) on 32 vCPUs (Intel Xeon), summing to 4.1 min.", "PBEsol+U single point, 6 runs (20 atoms, 16 k-points, spin-polarised): 18 to 66 s each on 4 vCPUs (Intel Xeon), summing to 4.5 min.", "PBEsol+U search for the lowest filling of the orbitals (20 atoms, 16 k-points, spin-polarised, light settings): 56 s on 4 vCPUs (Intel Xeon).", "Together these used 2.5 vCPU-hours."]}}